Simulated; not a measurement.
{"formula": "NaEuGeO4", "space_group": "Pnma", "property": "phonon spectrum", "method": {"name": "harmonic phonons by finite displacements in r²SCAN", "program": "The DFT code for the forces and phonopy 4.13 for the interpolation, with our own scripts for the force constants and sums", "known_error": "In our tests of r²SCAN on magnetic insulators, mostly with a U, the highest optical frequency at Γ, without any longitudinal shift, was typically 1% from the measured one and at worst 35% (17 crystals), and the entropy, which lacks the spins' part, up to 22% too low (4)."}, "notes": ["The force constants are from frozen waves at 8 distinct wavevectors, on a superlattice that is at least 10 Å across.", "The LO–TO splitting is from Born charges and ε∞ found by perturbation theory with PBEsol+U, on the crystal as relaxed in PBEsol+U, with a U of 8.8 eV on Eu, so the longitudinal modes and the highest frequency are less sure than the rest.", "The optical frequencies at Γ are without the shift of the longitudinal modes.", "The sums over the modes are given whether or not the crystal survives to each temperature, and leave out anharmonicity, thermal expansion and the spins' part.", "An instability between the calculated wavevectors could be missed, as could a weak one to a uniform strain.", "The Debye temperature is that of a Debye spectrum with the same mean frequency, and can lie far from the usual one, which rests on the sound waves.", "The dispersion's lines are in the reciprocal axes of the conventional cell, and run from Γ up to the wave that doubles the primitive cell. A point with * is interpolated, which is least sure for the lowest branches, and can make a real mode imaginary. At ζ = 0 the longitudinal modes have their shift for that direction.", "Wavevectors q are in the reciprocal axes of the conventional cell.", "The remaining notes are on the crystal's structure and ground state.", "r²SCAN puts Eu's filled 4f levels too high, which narrows the gap of a compound of divalent Eu or closes it, and its volume can be 5% too small. It also binds trivalent Eu too weakly, by about 0.6 eV for each Eu atom beyond its usual error, in our test against measurement.", "Beside the open 4f shell of trivalent Ce, Eu or Yb, the gap in r²SCAN usually opens at the 4f levels, and was 4 to 8 times too narrow in our tests on five oxides.", "r²SCAN can choose the wrong magnetic order, or give one to a crystal that really has none."], "caution": "The crystal's structure or ground state is in some doubt; see the notes after the results.", "structure": {"cell": {"a": 11.533, "b": 6.612, "c": 5.262}, "sites": [["Na", "4a", 0, 0, 0], ["Eu", "4c", 0.2222, 0.25, 0.4916], ["Ge", "4c", 0.4064, 0.25, 0.9383], ["O", "4c", 0.0475, 0.25, 0.6837], ["O", "4c", 0.3953, 0.25, 0.2671], ["O", "8d", 0.1677, 0.5454, 0.2889]], "relaxed_in": "r²SCAN", "starting_structure": "a calculated one from the Materials Project"}, "values": {"has_imaginary_modes": false, "highest_frequency_cm-1": 820, "optical_frequencies_at_gamma_cm-1": [64, 68, 80, 103, 104, 108, 110, 118, 119, 121, 125, 125, 136, 144, 146, 151, 151, 164, 165, 170, 170, 172, 177, 186, 188, 194, 200, 201, 204, 214, 224, 225, 233, 241, 246, 249, 249, 264, 267, 270, 272, 274, 278, 285, 290, 307, 311, 316, 332, 334, 349, 351, 356, 360, 385, 391, 396, 405, 408, 413, 431, 432, 436, 467, 492, 626, 626, 644, 644, 680, 688, 715, 715, 740, 747, 755, 758, 760, 764, 770, 808], "highest_longitudinal_frequency_at_gamma_cm-1": 820, "frequencies_at_zone_boundary_cm-1": {"q = (1/2, 0, 0)": [39, 39, 41, 41, 75, 75, 96, 96, 102, 102, 123, 123, 129, 129, 133, 133, 134, 134, 157, 157, 164, 164, 165, 165, 178, 178, 193, 193, 195, 195, 201, 201, 224, 224, 232, 232, 246, 246, 248, 248, 270, 270, 270, 270, 272, 272, 297, 297, 313, 313, 318, 318, 345, 345, 355, 355, 392, 392, 394, 394, 409, 409, 422, 422, 434, 434, 491, 491, 626, 626, 644, 644, 683, 683, 723, 723, 752, 752, 758, 758, 766, 766, 807, 807], "q = (0, 1/2, 0)": [66, 66, 68, 68, 84, 84, 90, 90, 102, 102, 114, 114, 130, 130, 144, 144, 146, 146, 155, 155, 163, 163, 164, 164, 192, 192, 193, 193, 203, 203, 213, 213, 215, 215, 227, 227, 248, 248, 253, 253, 260, 260, 264, 264, 271, 271, 282, 282, 336, 336, 339, 339, 351, 351, 353, 353, 381, 381, 403, 403, 413, 413, 416, 416, 450, 450, 464, 464, 653, 653, 665, 665, 700, 700, 716, 716, 744, 744, 757, 757, 762, 762, 778, 778], "q = (1/2, 1/2, 0)": [69, 69, 69, 69, 80, 80, 80, 80, 116, 116, 116, 116, 134, 134, 134, 134, 150, 150, 150, 150, 162, 162, 162, 162, 192, 192, 192, 192, 210, 210, 210, 210, 221, 221, 221, 221, 250, 250, 250, 250, 261, 261, 261, 261, 278, 278, 278, 278, 337, 337, 337, 337, 352, 352, 352, 352, 394, 394, 394, 394, 410, 410, 410, 410, 460, 460, 460, 460, 658, 658, 658, 658, 704, 704, 704, 704, 756, 756, 756, 756, 769, 769, 769, 769], "q = (0, 0, 1/2)": [75, 75, 78, 78, 84, 84, 95, 95, 96, 96, 97, 97, 123, 123, 128, 128, 140, 140, 146, 146, 169, 169, 171, 171, 177, 177, 192, 192, 192, 192, 199, 199, 207, 207, 219, 219, 234, 234, 260, 260, 266, 266, 267, 267, 277, 277, 282, 282, 313, 313, 324, 324, 355, 355, 356, 356, 376, 376, 386, 386, 392, 392, 439, 439, 462, 462, 492, 492, 633, 633, 634, 634, 688, 688, 716, 716, 743, 743, 758, 758, 785, 785, 787, 787], "q = (1/2, 1/2, 1/2)": [75, 75, 75, 75, 89, 89, 89, 89, 120, 120, 120, 120, 132, 132, 132, 132, 153, 153, 153, 153, 159, 159, 159, 159, 179, 179, 179, 179, 204, 204, 204, 204, 215, 215, 215, 215, 242, 242, 242, 242, 270, 270, 270, 270, 274, 274, 274, 274, 333, 333, 333, 333, 359, 359, 359, 359, 387, 387, 387, 387, 419, 419, 419, 419, 469, 469, 469, 469, 658, 658, 658, 658, 693, 693, 693, 693, 750, 750, 750, 750, 782, 782, 782, 782], "q = (1/2, 0, 1/2)": [77, 77, 78, 78, 79, 79, 80, 80, 96, 96, 116, 116, 124, 124, 133, 133, 137, 137, 146, 146, 168, 168, 170, 170, 172, 172, 194, 194, 194, 194, 199, 199, 206, 206, 220, 220, 234, 234, 263, 263, 264, 264, 267, 267, 274, 274, 282, 282, 313, 313, 324, 324, 356, 356, 360, 360, 377, 377, 386, 386, 392, 392, 436, 436, 463, 463, 492, 492, 633, 633, 634, 634, 693, 693, 709, 709, 751, 751, 752, 752, 784, 784, 789, 789], "q = (0, 1/2, 1/2)": [78, 78, 78, 78, 92, 92, 100, 100, 107, 107, 123, 123, 126, 126, 128, 128, 147, 147, 155, 155, 157, 157, 165, 165, 178, 178, 183, 183, 201, 201, 209, 209, 209, 209, 219, 219, 238, 238, 246, 246, 268, 268, 271, 271, 271, 271, 278, 278, 330, 330, 335, 335, 360, 360, 364, 364, 379, 379, 386, 386, 414, 414, 433, 433, 456, 456, 477, 477, 656, 656, 660, 660, 686, 686, 702, 702, 743, 743, 756, 756, 782, 782, 782, 782]}, "dispersion_cm-1": {"(ζ, 0, 0)": {"ζ = 0": [0, 0, 0, 64, 68, 80, 103, 104, 108, 110, 118, 119, 121, 125, 125, 136, 144, 145, 151, 151, 164, 165, 170, 170, 177, 179, 186, 188, 194, 200, 201, 204, 214, 224, 232, 240, 241, 246, 249, 249, 267, 269, 270, 272, 274, 278, 285, 307, 308, 311, 316, 332, 334, 349, 351, 360, 385, 391, 396, 405, 406, 408, 416, 431, 432, 436, 492, 495, 626, 627, 644, 644, 680, 688, 715, 740, 740, 755, 758, 758, 764, 770, 808, 814], "ζ = 1/4*": [20, 22, 36, 55, 61, 86, 102, 102, 105, 105, 114, 123, 125, 127, 127, 134, 140, 143, 154, 154, 163, 165, 166, 168, 178, 178, 190, 191, 194, 199, 201, 202, 216, 227, 230, 238, 243, 246, 248, 248, 268, 269, 270, 272, 273, 275, 289, 305, 310, 312, 315, 326, 340, 348, 352, 358, 387, 392, 396, 399, 406, 413, 415, 429, 433, 436, 491, 493, 626, 626, 644, 644, 681, 687, 717, 732, 747, 755, 758, 758, 765, 768, 807, 811], "ζ = 1/2": [39, 39, 41, 41, 75, 75, 96, 96, 102, 102, 123, 123, 129, 129, 133, 133, 134, 134, 157, 157, 164, 164, 165, 165, 178, 178, 193, 193, 195, 195, 201, 201, 224, 224, 232, 232, 246, 246, 248, 248, 270, 270, 270, 270, 272, 272, 297, 297, 313, 313, 318, 318, 345, 345, 355, 355, 392, 392, 394, 394, 409, 409, 422, 422, 434, 434, 491, 491, 626, 626, 644, 644, 683, 683, 723, 723, 752, 752, 758, 758, 766, 766, 807, 807]}, "(0, ζ, 0)": {"ζ = 0": [0, 0, 0, 64, 68, 80, 103, 104, 108, 110, 119, 121, 123, 125, 125, 136, 144, 151, 151, 160, 164, 165, 170, 170, 172, 177, 186, 189, 194, 200, 202, 204, 214, 224, 225, 233, 241, 249, 249, 251, 264, 267, 270, 272, 274, 283, 285, 290, 307, 316, 325, 332, 334, 351, 356, 360, 385, 391, 396, 405, 408, 413, 431, 432, 433, 436, 467, 492, 626, 644, 644, 680, 688, 715, 715, 720, 740, 747, 755, 758, 760, 764, 770, 808], "ζ = 1/4*": [34, 35, 62, 73, 80, 83, 94, 95, 95, 108, 113, 121, 130, 131, 139, 140, 146, 148, 150, 158, 163, 164, 169, 171, 177, 178, 187, 196, 199, 201, 208, 210, 213, 220, 224, 227, 249, 249, 250, 253, 263, 265, 266, 271, 273, 278, 282, 285, 320, 324, 328, 341, 345, 353, 353, 365, 366, 394, 398, 406, 406, 412, 425, 426, 441, 443, 461, 483, 636, 651, 653, 676, 689, 712, 715, 718, 742, 747, 756, 758, 761, 764, 770, 796], "ζ = 1/2": [66, 66, 68, 68, 84, 84, 90, 90, 102, 102, 114, 114, 130, 130, 144, 144, 146, 146, 155, 155, 163, 163, 164, 164, 192, 192, 193, 193, 203, 203, 213, 213, 215, 215, 227, 227, 248, 248, 253, 253, 260, 260, 264, 264, 271, 271, 282, 282, 336, 336, 339, 339, 351, 351, 353, 353, 381, 381, 403, 403, 413, 413, 416, 416, 450, 450, 464, 464, 653, 653, 665, 665, 700, 700, 716, 716, 744, 744, 757, 757, 762, 762, 778, 778]}, "(0, 0, ζ)": {"ζ = 0": [0, 0, 0, 64, 68, 80, 103, 104, 108, 110, 118, 119, 121, 125, 125, 136, 145, 151, 151, 151, 164, 165, 170, 171, 172, 177, 186, 188, 194, 200, 201, 204, 214, 225, 233, 236, 241, 246, 249, 249, 264, 267, 272, 274, 278, 278, 290, 300, 307, 311, 316, 332, 334, 349, 351, 356, 360, 391, 396, 396, 406, 408, 413, 431, 436, 467, 492, 506, 626, 627, 644, 644, 680, 688, 715, 729, 740, 747, 758, 760, 764, 770, 787, 820], "ζ = 1/4*": [43, 44, 69, 71, 78, 78, 97, 101, 101, 102, 109, 117, 118, 121, 126, 135, 148, 149, 152, 153, 163, 163, 167, 168, 175, 175, 181, 188, 197, 197, 203, 204, 204, 216, 230, 233, 235, 237, 256, 259, 264, 265, 268, 273, 276, 277, 284, 294, 312, 312, 317, 330, 342, 353, 354, 355, 368, 386, 389, 393, 395, 398, 425, 440, 445, 466, 493, 502, 628, 628, 640, 641, 683, 689, 712, 725, 742, 745, 758, 762, 769, 778, 786, 807], "ζ = 1/2": [75, 75, 78, 78, 84, 84, 95, 95, 96, 96, 97, 97, 123, 123, 128, 128, 140, 140, 146, 146, 169, 169, 171, 171, 177, 177, 192, 192, 192, 192, 199, 199, 207, 207, 219, 219, 234, 234, 260, 260, 266, 266, 267, 267, 277, 277, 282, 282, 313, 313, 324, 324, 355, 355, 356, 356, 376, 376, 386, 386, 392, 392, 439, 439, 462, 462, 492, 492, 633, 633, 634, 634, 688, 688, 716, 716, 743, 743, 758, 758, 785, 785, 787, 787]}}, "density_of_states": {"bin_width_cm-1": 50, "percent_of_modes": [1, 9, 12, 13, 11, 11, 5, 9, 5, 4, 0, 0, 3, 4, 4, 7, 0]}, "mean_frequency_cm-1": 330, "mean_frequency_by_element_cm-1": {"Na": 200, "Eu": 134, "Ge": 292, "O": 422}, "debye_temperature_of_the_mean_frequency_K": 634, "widest_gap_cm-1": 120, "branch_groups": [{"branches": 68, "range_cm-1": [0, 506], "kinetic_energy_percent": {"O": 50, "Eu": 18, "Na": 18, "Ge": 15}}, {"branches": 16, "range_cm-1": [626, 820], "kinetic_energy_percent": {"O": 87, "Ge": 13}}], "zero_point_energy_meV_per_atom": 61.4, "vibrational_free_energy_meV_per_atom": {"50 K": 61, "100 K": 59, "200 K": 48, "298 K": 29, "600 K": -66, "1000 K": -248}, "vibrational_entropy_J_per_K_mol_atoms": {"50 K": 1.6, "100 K": 6.0, "200 K": 14.9, "298 K": 22.1, "600 K": 37.3, "1000 K": 49.5}, "isochoric_heat_capacity_J_per_K_mol_atoms": {"50 K": 3.6, "100 K": 9.4, "200 K": 16.3, "298 K": 19.7, "600 K": 23.3, "1000 K": 24.3}, "isochoric_specific_heat_at_298_K_J_per_g_K": 0.442, "mean_on_site_force_constant_N_per_m": {"Na": 59, "Eu": 212, "Ge": 568, "O": 211}, "rms_displacement_along_one_axis_at_298_K_Å": {"Na": 0.11, "Eu": 0.075, "Ge": 0.074, "O": 0.095}, "rms_displacement_along_one_axis_at_0_K_Å": {"Na": 0.064, "Eu": 0.033, "Ge": 0.037, "O": 0.059}, "rms_displacement_by_axis_at_298_K_Å": {"Na": {"a": 0.118, "b": 0.109, "c": 0.103}, "Eu": {"a": 0.071, "b": 0.074, "c": 0.078}, "Ge": {"a": 0.073, "b": 0.078, "c": 0.071}, "O": {"a": 0.094, "b": 0.099, "c": 0.091}}}, "ground_state": {"method": "r²SCAN", "program": "dft", "energy_above_hull_meV_per_atom": 0, "magnetic_order": "ferromagnetic"}, "notes_on_the_results": {"notes": ["The zone's boundary is listed only where a wave doubles the cell. The softest mode there has 54% of its kinetic energy on Eu, 22% on Ge and 18% on O, and moves the atoms mostly along b.", "The forces are those of its calculated ferromagnetic order at 0 K.", "The remaining notes are on the crystal's structure and ground state.", "Its Eu has a moment of about 6 μB, which marks it as trivalent, or nearly so. The real trivalent ion has no moment in its ground state, since its orbital moment, which is left out here, cancels its spin. r²SCAN also puts its one empty majority-spin 4f level at or just above the Fermi level, which closes any real gap or makes it far too narrow."]}, "run_times": {"this_property": ["r²SCAN single point, 115 runs (spin-polarised): from 30 s (28 atoms, 128 k-points) to 9.2 min (56 atoms, 64 k-points) on 16 vCPUs, summing to 5.3 h.", "PBEsol+U single point, 2 runs (28 atoms, 24 k-points, spin-polarised): 26 to 37 s each on 4 vCPUs (Intel Xeon).", "PBEsol+U single point (28 atoms, 108 k-points, spin-polarised): 90 s on 16 vCPUs (Intel Xeon).", "PBEsol+U search for the lowest filling of the orbitals (28 atoms, 8 k-points, spin-polarised, light settings): 3.6 min on 4 vCPUs (Intel Xeon).", "PBEsol+U relaxation (28 atoms, 24 k-points, spin-polarised, 6 steps): 22 s on 16 vCPUs (AMD EPYC).", "PBEsol+U single point with band energies, 3 runs (28 atoms, 108 k-points, spin-polarised): from 23 s (bands at 35 k-points) to 30 s (bands at 14 k-points) on 16 vCPUs (AMD EPYC), summing to 80 s.", "PBEsol+U DFPT permittivity and Born charges with their ground state (28 atoms, 24 k-points, 192-point k-mesh for the field's response in a reduced basis, spin-polarised): 4.2 min on 16 vCPUs (AMD EPYC).", "phonopy, phonon spectrum and thermal properties from given force constants (28 atoms): 5 s on 4 vCPUs (AMD EPYC).", "phonopy, phonon density of states from given force constants (28 atoms): 3 s on 4 vCPUs (AMD EPYC).", "phonopy, phonon dispersion from given force constants (28 atoms): 2 s on 4 vCPUs (AMD EPYC).", "Together these used 87 vCPU-hours."]}}